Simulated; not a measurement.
{"material": "amorphous Ga₀.₅Si₀.₅O₁.₅N₀.₁₇ on Si", "family": "amorphous insulators on silicon, germanium and other cubic channels", "design": {"channel": "Si", "host": "Si", "guest": "Ga", "share": 0.5, "nitrogen": 0.1}, "what": "one cell of amorphous Ga₀.₅Si₀.₅O₁.₅N₀.₁₇", "formula": "Ga23N7O70Si23", "method": "Quenched from the melt with the learned potential PET-MAD, which also gave the vibrations, and relaxed with its cell in r²SCAN (our DFT code). The gap with vibrations is from one snapshot, so its difference from the gap at rest is noisy. A gap is at Γ. It passes over one filled level for every 20 anions, and up to as many empty ones that are spread over fewer than ten atoms. The optical permittivity is from r²SCAN in VASP.", "check_against_measurements": {"summary": "This method failed its check, against internal photoemission from one group on 12 channels and photoemission from seven groups on silicon. Between channels, a change in the insulator's conduction edge over the channel's valence edge was 0.68 eV off (root mean square), where 0.5 was allowed and predicting no change gives 0.70. A change of insulator was 0.69 eV off for electrons, against 0.64, and 0.87 for holes, against 0.92. Without silica, both were about twice as far off as predicting no change. Against internal photoemission, the conduction edges of insulators other than silica lay 0.5 eV too low on silicon, on average, and 0.5 eV too high on germanium. Barriers for holes were 0.7 eV too high on average, and Al₂O₃'s and HfO₂'s on silicon 0.9 to 2.3 eV too high. Nine of the alloy channels weren't compared, SiGe among them. The channel's gap, which the barrier for electrons subtracts, is unchecked, as are the density, the permittivity and the bonds.", "properties": {}}, "caveats": ["By our own rule, a cell is partly crystallised if its cations' strongest Bragg peak is over half a perfect crystal's. Glassy ones have 0.15 to 0.4 of it, and some lie between.", "The hybrid's gaps of these glasses can miss those of real films by about 2 eV either way. Silica's is 9.9 eV against a measured 8.9 (Afanas'ev and Stesmans, 2000)."], "quench_ps": 14.1, "partly_crystallised": false, "density_g_cm3": 3.239, "optical_permittivity_zz": 2.583, "gap_ev": {"r2scan": 3.483, "hse06": 4.567, "dielectric_dependent_pbe0": 6.638, "dielectric_dependent_pbe0_with_vibrations": 6.167}, "cations": {"Ga": {"anions_around": 4.043, "median_bond_angstrom": 1.857}, "Si": {"anions_around": 4.0, "median_bond_angstrom": 1.627}}, "largest_force_left_ev_angstrom": 0.037, "structure_from_learned_potential": {"lattice_angstrom": [[12.122, 0.0, 0.0], [0.0, 12.122, 0.0], [0.0, 0.0, 12.122]], "sites_fractional": [["O", 0.6765, 0.8836, 0.603], ["O", 0.7009, 0.812, 0.4017], ["N", 0.7421, 0.0432, 0.2376], ["O", 0.2722, 0.7112, 0.7464], ["O", 0.8049, 0.4887, 0.5224], ["O", 0.5401, 0.1924, 0.685], ["O", 0.1235, 0.987, 0.1159], ["Si", 0.9343, 0.5856, 0.8253], ["O", 0.0724, 0.3662, 0.9171], ["O", 0.7536, 0.6064, 0.3483], ["O", 0.5753, 0.9886, 0.7543], ["N", 0.4844, 0.9057, 0.2983], ["O", 0.1709, 0.7004, 0.4902], ["O", 0.5292, 0.7774, 0.7297], ["Ga", 0.9766, 0.2645, 0.6743], ["O", 0.2529, 0.0578, 0.9529], ["Si", 0.4122, 0.4787, 0.8316], ["Ga", 0.0856, 0.1372, 0.1624], ["O", 0.3243, 0.6868, 0.3383], ["Si", 0.0655, 0.8913, 0.2016], ["O", 0.1573, 0.6033, 0.2248], ["Si", 0.135, 0.4199, 0.5311], ["Si", 0.3093, 0.1609, 0.3023], ["Ga", 0.1984, 0.588, 0.7222], ["Si", 0.8785, 0.039, 0.2716], ["O", 0.7379, 0.1076, 0.0111], ["Ga", 0.8614, 0.8477, 0.8519], ["O", 0.0269, 0.3673, 0.584], ["O", 0.4543, 0.5427, 0.9382], ["Ga", 0.2435, 0.6423, 0.0991], ["Ga", 0.1221, 0.2186, 0.8833], ["Ga", 0.4341, 0.9921, 0.169], ["O", 0.8944, 0.6398, 0.1354], ["O", 0.722, 0.8328, 0.8128], ["Si", 0.9431, 0.9976, 0.5147], ["Si", 0.3447, 0.1429, 0.8958], ["Ga", 0.1857, 0.9513, 0.4268], ["O", 0.1396, 0.6269, 0.9901], ["O", 0.6977, 0.3982, 0.3376], ["O", 0.3483, 0.4645, 0.3851], ["Si", 0.8613, 0.5195, 0.0756], ["O", 0.8317, 0.2849, 0.6862], ["Ga", 0.411, 0.7007, 0.6928], ["N", 0.7053, 0.7877, 0.1897], ["Si", 0.6825, 0.7115, 0.3059], ["O", 0.4255, 0.3609, 0.5568], ["Ga", 0.5163, 0.4698, 0.5967], ["N", 0.9317, 0.9142, 0.2252], ["O", 0.8806, 0.8788, 0.5214], ["O", 0.4514, 0.5454, 0.7176], ["Si", 0.3441, 0.3511, 0.4544], ["Ga", 0.4408, 0.749, 0.258], ["O", 0.6262, 0.3938, 0.6892], ["Ga", 0.8435, 0.8164, 0.1365], ["Ga", 0.2748, 0.5288, 0.2812], ["O", 0.148, 0.8836, 0.3022], ["O", 0.9605, 0.9419, 0.7934], ["O", 0.9064, 0.8365, 0.9997], ["O", 0.3758, 0.2505, 0.3725], ["Si", 0.3002, 0.7254, 0.4659], ["O", 0.0646, 0.549, 0.7969], ["O", 0.5761, 0.0089, 0.1169], ["Ga", 0.0171, 0.6506, 0.2211], ["Si", 0.9333, 0.0659, 0.7572], ["O", 0.0631, 0.1973, 0.0287], ["O", 0.8965, 0.0556, 0.4043], ["O", 0.7392, 0.4799, 0.1036], ["O", 0.2663, 0.2466, 0.8699], ["Si", 0.6254, 0.8675, 0.7277], ["Ga", 0.148, 0.4911, 0.9184], ["O", 0.3937, 0.6786, 0.5441], ["O", 0.5996, 0.5295, 0.492], ["O", 0.2933, 0.4934, 0.1264], ["O", 0.4414, 0.1736, 0.9828], ["O", 0.6261, 0.2247, 0.1538], ["Si", 0.4873, 0.0688, 0.6939], ["O", 0.3053, 0.8625, 0.474], ["O", 0.3299, 0.9142, 0.0966], ["Ga", 0.6442, 0.9208, 0.2477], ["O", 0.4647, 0.3554, 0.8185], ["Si", 0.0621, 0.6301, 0.457], ["O", 0.9574, 0.7189, 0.8411], ["O", 0.4557, 0.0234, 0.5713], ["Si", 0.7665, 0.1873, 0.906], ["O", 0.91, 0.0724, 0.6217], ["O", 0.0992, 0.5029, 0.4275], ["O", 0.3019, 0.0492, 0.3807], ["Si", 0.8588, 0.597, 0.5917], ["O", 0.7786, 0.6983, 0.5688], ["Si", 0.572, 0.292, 0.766], ["O", 0.2074, 0.4972, 0.6094], ["O", 0.1898, 0.1887, 0.2551], ["Ga", 0.4782, 0.2545, 0.1039], ["N", 0.8475, 0.5492, 0.7226], ["O", 0.1707, 0.8523, 0.9516], ["Si", 0.707, 0.5011, 0.42], ["O", 0.9876, 0.6821, 0.3615], ["O", 0.9861, 0.6258, 0.5671], ["N", 0.0349, 0.1632, 0.7713], ["O", 0.0758, 0.9864, 0.515], ["O", 0.9472, 0.1384, 0.2141], ["O", 0.9537, 0.431, 0.1172], ["O", 0.5576, 0.6676, 0.2989], ["O", 0.216, 0.3239, 0.4863], ["Ga", 0.4412, 0.5191, 0.0849], ["Ga", 0.4244, 0.9613, 0.4398], ["Si", 0.6766, 0.1024, 0.1285], ["Ga", 0.9675, 0.3177, 0.0212], ["O", 0.8189, 0.1005, 0.8192], ["Ga", 0.7779, 0.4176, 0.6809], ["O", 0.6558, 0.2499, 0.8596], ["N", 0.5053, 0.3987, 0.1492], ["Si", 0.7604, 0.8214, 0.5228], ["O", 0.3917, 0.6792, 0.1263], ["O", 0.8457, 0.2848, 0.9464], ["O", 0.3866, 0.0825, 0.7832], ["Si", 0.2248, 0.9488, 0.0223], ["Ga", 0.6523, 0.3919, 0.193], ["O", 0.0728, 0.7738, 0.1342], ["O", 0.3959, 0.1384, 0.1991], ["Ga", 0.0492, 0.7658, 0.9695], ["O", 0.8884, 0.5385, 0.9423], ["O", 0.275, 0.4867, 0.8322]]}, "structure_after_r2scan": {"lattice_angstrom": [[12.088, -0.285, -0.06], [-0.285, 12.222, -0.333], [-0.06, -0.333, 12.049]], "sites_fractional": [["O", 0.6921, 0.8853, 0.624], ["O", 0.6934, 0.8067, 0.4188], ["N", 0.7437, 0.0423, 0.2284], ["O", 0.2764, 0.7056, 0.7514], ["O", 0.8041, 0.4906, 0.5167], ["O", 0.5363, 0.1912, 0.6893], ["O", 0.1195, 0.986, 0.111], ["Si", 0.9353, 0.5838, 0.8243], ["O", 0.0789, 0.3682, 0.9221], ["O", 0.7472, 0.6088, 0.3494], ["O", 0.5781, 0.9955, 0.7636], ["N", 0.4841, 0.9061, 0.2936], ["O", 0.1743, 0.6941, 0.4962], ["O", 0.5324, 0.7827, 0.7412], ["Ga", 0.9715, 0.2522, 0.6643], ["O", 0.2502, 0.0552, 0.9519], ["Si", 0.4136, 0.4821, 0.8298], ["Ga", 0.0861, 0.1356, 0.1584], ["O", 0.3233, 0.6894, 0.3403], ["Si", 0.0653, 0.8951, 0.2006], ["O", 0.1569, 0.6039, 0.2223], ["Si", 0.1273, 0.4105, 0.5198], ["Si", 0.3153, 0.1589, 0.3011], ["Ga", 0.198, 0.5837, 0.7186], ["Si", 0.8788, 0.0387, 0.2698], ["O", 0.7286, 0.112, 0.0054], ["Ga", 0.8639, 0.8466, 0.8596], ["O", 0.0214, 0.3482, 0.5685], ["O", 0.4538, 0.546, 0.9425], ["Ga", 0.2485, 0.6411, 0.1014], ["Ga", 0.1238, 0.2232, 0.8837], ["Ga", 0.4313, 0.9843, 0.1649], ["O", 0.8915, 0.6433, 0.1392], ["O", 0.7193, 0.8468, 0.8366], ["Si", 0.9431, 0.0013, 0.5112], ["Si", 0.3425, 0.1361, 0.8917], ["Ga", 0.1893, 0.9609, 0.4291], ["O", 0.145, 0.6294, 0.9899], ["O", 0.6963, 0.3979, 0.3321], ["O", 0.3441, 0.4716, 0.3857], ["Si", 0.8625, 0.5204, 0.0739], ["O", 0.829, 0.2822, 0.6798], ["Ga", 0.4147, 0.7015, 0.6969], ["N", 0.7035, 0.7845, 0.1997], ["Si", 0.6765, 0.712, 0.3147], ["O", 0.4157, 0.3662, 0.5565], ["Ga", 0.5205, 0.4666, 0.6003], ["N", 0.9321, 0.9137, 0.2278], ["O", 0.8846, 0.8801, 0.5189], ["O", 0.456, 0.5487, 0.7191], ["Si", 0.3403, 0.3578, 0.4472], ["Ga", 0.4423, 0.7491, 0.2602], ["O", 0.6276, 0.3914, 0.6862], ["Ga", 0.8421, 0.8056, 0.1414], ["Ga", 0.2716, 0.5342, 0.2836], ["O", 0.1528, 0.8945, 0.2987], ["O", 0.9508, 0.947, 0.7939], ["O", 0.9059, 0.8283, 0.0052], ["O", 0.3818, 0.2609, 0.3625], ["Si", 0.3003, 0.7324, 0.4691], ["O", 0.0635, 0.5459, 0.7956], ["O", 0.5729, 0.0017, 0.1114], ["Ga", 0.02, 0.6534, 0.2225], ["Si", 0.9272, 0.0682, 0.7593], ["O", 0.0684, 0.2048, 0.0323], ["O", 0.8917, 0.0563, 0.4049], ["O", 0.7406, 0.4743, 0.0983], ["O", 0.2705, 0.2404, 0.8701], ["Si", 0.6298, 0.8754, 0.7436], ["Ga", 0.1511, 0.4951, 0.9136], ["O", 0.397, 0.6964, 0.5462], ["O", 0.599, 0.5267, 0.4935], ["O", 0.2942, 0.4943, 0.1288], ["O", 0.4449, 0.1677, 0.976], ["O", 0.623, 0.2206, 0.1576], ["Si", 0.4901, 0.0648, 0.6975], ["O", 0.3021, 0.8688, 0.4725], ["O", 0.3212, 0.9095, 0.0888], ["Ga", 0.6422, 0.92, 0.2373], ["O", 0.4674, 0.3619, 0.8167], ["Si", 0.0619, 0.6232, 0.4597], ["O", 0.9586, 0.7175, 0.8389], ["O", 0.4687, 0.0136, 0.5721], ["Si", 0.7631, 0.1925, 0.9062], ["O", 0.9086, 0.0758, 0.6212], ["O", 0.0911, 0.4961, 0.4238], ["O", 0.3119, 0.056, 0.3861], ["Si", 0.8589, 0.5983, 0.5946], ["O", 0.7861, 0.7013, 0.5789], ["Si", 0.573, 0.2964, 0.768], ["O", 0.2006, 0.4883, 0.6054], ["O", 0.1941, 0.1778, 0.2565], ["Ga", 0.4768, 0.2472, 0.1039], ["N", 0.845, 0.5471, 0.7213], ["O", 0.1584, 0.8537, 0.9387], ["Si", 0.7045, 0.5026, 0.4173], ["O", 0.9908, 0.6764, 0.3659], ["O", 0.9883, 0.6233, 0.5713], ["N", 0.0302, 0.168, 0.7724], ["O", 0.0767, 1.0, 0.5115], ["O", 0.9509, 0.1368, 0.2164], ["O", 0.9585, 0.4441, 0.1191], ["O", 0.5505, 0.6649, 0.3032], ["O", 0.2106, 0.3221, 0.4677], ["Ga", 0.4419, 0.5118, 0.0856], ["Ga", 0.4279, 0.9622, 0.436], ["Si", 0.6737, 0.1009, 0.125], ["Ga", 0.9759, 0.323, 0.0276], ["O", 0.8122, 0.1066, 0.8149], ["Ga", 0.7808, 0.412, 0.67], ["O", 0.6585, 0.2604, 0.8612], ["N", 0.5063, 0.3943, 0.1413], ["Si", 0.764, 0.8206, 0.5342], ["O", 0.3953, 0.6828, 0.1247], ["O", 0.8493, 0.2859, 0.9561], ["O", 0.3815, 0.0724, 0.7774], ["Si", 0.2189, 0.9473, 0.0159], ["Ga", 0.6528, 0.3885, 0.1869], ["O", 0.0737, 0.7739, 0.1356], ["O", 0.3979, 0.1303, 0.1962], ["Ga", 0.0475, 0.7593, 0.9727], ["O", 0.8925, 0.5396, 0.9421], ["O", 0.2761, 0.4847, 0.8259]]}, "run_times": ["r²SCAN and HSE06 on the channel's crystal in our DFT code (8 atoms): 26 s on 16 vCPUs (Intel Xeon).", "melt, quench and vibrations of the glass with PET-MAD, 6 runs (123 atoms): 1,172 to 3,433 s each on 4 vCPUs (AMD EPYC, Intel Xeon).", "r²SCAN relaxation of the glass in our DFT code, 6 runs (123 atoms): 211 to 495 s each on 16 vCPUs (AMD EPYC, Intel Xeon).", "levels of the glass in our DFT code, once with HSE06 and twice with dielectric-dependent PBE0, 6 runs (123 atoms): 395 to 811 s each on 16 vCPUs (AMD EPYC, Intel Xeon).", "melt and quench of the insulator on the channel with PET-MAD, 10 runs (237 atoms): 650 to 1,381 s each on 16 vCPUs (AMD EPYC, Intel Xeon).", "r²SCAN relaxation of the stack in our DFT code, 10 runs (237 atoms): 126 to 229 s each on 16 vCPUs (AMD EPYC, Intel Xeon)."]}